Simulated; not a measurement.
{"formula": "AgZn7Al12", "space_group": "R-3", "property": "relaxed structure and formation energy", "method": {"name": "r²SCAN", "program": "dft", "known_error": "On alloys and other crystals with few anions or none in our tests, it missed measured formation enthalpies by 0.05 eV per atom and volumes by 1.5% on average. Its competing phases and elements may have used any of our builds. Put on one zero, their energies agreed within 0.13 meV per atom in nine of ten, but about one magnetic run in fifty ended in another state."}, "notes": ["A learned potential took the relaxation's first steps, and DFT finished it. No distortion of lower symmetry was looked for, except any that an order of spins or orbitals brings, so the crystal may be unstable against one.", "The hull is built from a list of measured and predicted phases of these elements, in the same method. Most of those were relaxed by a learned potential and then loosely by DFT, which in a few left the potential's cell as it was.", "In our tests the cohesive energies of 22 transition metals missed by 0.4 eV per atom on average, and a compound carries its elements' errors in proportion.", "The states at the Fermi level are averaged over about 0.1 eV.", "A label such as Zn1 counts that element's sites, in the structure's order.", "The formation energy is relative to fcc Ag, hcp Zn and fcc Al.", "Our list of phases has no other structure of this formula, so none was compared."], "structure": {"cell": {"a": 11.673, "c": 8.219}, "sites": [["Ag", "3a", 0, 0, 0], ["Zn", "3b", 0, 0, 0.5], ["Zn", "18f", 0.0605, 0.2427, 0.9111], ["Al", "18f", 0.054, 0.2182, 0.2455], ["Al", "18f", 0.0546, 0.2425, 0.5806]], "relaxed_in": "r²SCAN", "before_relaxation": {"source": "a calculated one from the Alexandria database", "space_group": "R-3", "cell": {"a": 11.803, "c": 8.358}, "sites": [["Ag", "3a", 0, 0, 0], ["Zn", "3b", 0, 0, 0.5], ["Zn", "18f", 0.061, 0.2438, 0.9113], ["Al", "18f", 0.052, 0.2153, 0.2458], ["Al", "18f", 0.0528, 0.2433, 0.5788]]}}, "values": {"formation_energy_eV_per_atom": 0.107, "energy_above_hull_meV_per_atom": 117, "cohesive_energy_eV_per_atom": 2.71, "band_gap_eV": 0.0, "states_at_fermi_level_per_eV_per_atom": 0.39, "unenhanced_sommerfeld_coefficient_mJ_per_K2_per_mol_of_atoms": 0.92, "density_g_per_cm3": 4.57, "volume_Å3_per_atom": 16.17, "magnetic_order": "none", "dimensions_of_bonding": 3, "is_polar": false, "nearest_neighbours_Å": {"Zn–Al": 2.64, "Ag–Zn": 2.66}, "neighbours": {"Ag": "6 Zn at 2.66 Å and 6 Al at 3.06 Å", "Zn1": "12 Al (6 at 2.66 and 6 at 3.11 Å) [distorted icosahedron]", "Zn2": "7 Al at 2.64 to 2.77 Å, 3 Zn (1 at 2.65 and 2 at 2.94 Å) and 1 Ag at 2.66 Å", "Al1": "5 Zn (4 at 2.75 to 2.77 and 1 at 3.11 Å), 6 Al at 2.77 to 3.03 Å and 1 Ag at 3.06 Å", "Al2": "4 Zn at 2.64 to 2.77 Å and 7 Al at 2.77 to 2.89 Å"}, "lowest_mixture_of_other_formulas": [{"formula": "Al", "share_of_atoms": 0.6}, {"formula": "AgZn5", "space_group": "P-62m", "share_of_atoms": 0.3, "formation_energy_eV_per_atom": -0.032, "structure_is_from": "OQMD"}, {"formula": "Zn", "share_of_atoms": 0.1}], "energy_above_that_mixture_meV_per_atom": 117}, "notes_on_the_results": {"notes": ["No lower state came from starting with parallel spins."]}, "run_times": {"relaxation_and_ground_state": ["The learned potential PET-MAD, first guess at the structure, which DFT may not use (20 atoms): 14 s on 4 vCPUs (AMD EPYC).", "r²SCAN single point (20 atoms, 28 k-points, spin-polarised): 26 s on 4 vCPUs (Intel Xeon).", "r²SCAN single point, 4 runs (20 atoms): from 7 s (5×5×5 k-mesh, light settings) to 15 s (7×7×7 k-mesh) on 16 vCPUs (Intel Xeon), summing to 41 s.", "r²SCAN relaxation (20 atoms, 5×5×5 k-mesh, 4 steps): 12 s on 16 vCPUs (Intel Xeon).", "r²SCAN single point with band energies (20 atoms, 162 k-points, bands at 149 k-points): 29 s on 16 vCPUs (Intel Xeon).", "Together these used 25 vCPU-minutes."]}}